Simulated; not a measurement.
{"formula": "HfNbTe4", "space_group": "P-3m1", "property": "electric field gradients and quadrupole couplings", "method": {"name": "r²SCAN+rVV10", "program": "dft", "known_error": "In our tests on 74 crystals, none a known magnet or with a U, 83 quadrupole couplings lay typically 10% from the measured ones, but small ones can be far off, and in four salts with nearly degenerate d orbitals Fe's Mössbauer splittings were mostly 1.6 to 3 times too large."}, "notes": ["The gradients are for atoms at rest. Vzz is the tensor's principal value of largest size. A coupling is the size of eQVzz/h, for the isotope's tabulated quadrupole moment Q (Stone, IAEA, INDC(NDS)-0833, 2021). A site's number counts its element's sites in the structure's order.", "Spin–orbit coupling is left out, which can move the gradients at and beside Hf and Te. In our tests it moved some heavy elements' by next to nothing, and Bi's in Bi₂Se₃ by over half.", "The gradients are those of the magnetic state, whose order, uneven filling of the orbitals or slight distortion can give a site a gradient or an asymmetry that the structure's symmetry forbids. Where it makes a site's atoms differ, the largest is given. An NQR line leaves out the hyperfine field of that order, which would split it."], "caution": "Some of these results are doubtful; see the notes after them.", "values": {"sites": {"Hf": {"Vzz_1e21_V_per_m2": -12.0, "asymmetry": 0.0, "isotope": "177Hf", "quadrupole_coupling_size_MHz": 979, "highest_NQR_line_MHz": 210}, "Nb": {"Vzz_1e21_V_per_m2": -8.0, "asymmetry": 0.0, "Vzz_axis": "along c", "isotope": "93Nb", "quadrupole_coupling_size_MHz": 61.9, "highest_NQR_line_MHz": 10.3}, "Te1": {"Vzz_1e21_V_per_m2": null}, "Te2": {"Vzz_1e21_V_per_m2": -12.7, "asymmetry": 0.0}}}, "structure": {"cell": {"a": 3.835, "c": 13.593}, "sites": [["Hf", "1a", 0, 0, 0], ["Nb", "1b", 0, 0, 0.5], ["Te", "2d", "1/3", "2/3", 0.1329], ["Te", "2d", "1/3", "2/3", 0.6292]], "relaxed_in": "r²SCAN+rVV10", "starting_structure": "a calculated one, made by putting other elements into a structure from the Materials Project or the Crystallography Open Database and relaxing it with the learned potential PET-OMat"}, "ground_state": {"method": "r²SCAN+rVV10", "program": "dft", "energy_above_hull_meV_per_atom": 41, "magnetic_order": "ferromagnetic", "kind_of_order_is_decided_in_this_method": false}, "notes_on_the_results": {"notes": ["In 10²¹ V/m², Vzz comes out as −0.91 (asymmetry 0.00) at Te1. That isn't given as a value, since it changes much with the k-points.", "By Löwdin's projections, Nb's d orbitals hold 4.24 electrons, and dxy + dx²−y² − (dxz + dyz)/2 − dz² is −0.17, with z along the axis of Vzz. These counts move charge from anions to cations, so they compare only between sites with like neighbours, and to about 0.03 electron. A positive imbalance makes Vzz more positive, but uneven p orbitals, which aren't counted, often outweigh it.", "At Hf and Te2, a coarser mesh of k-points may change the gradient by up to a quarter, or by 0.04 × 10²¹ V/m² where it is small.", "The remaining notes are on the crystal's structure and ground state.", "The magnetic order is undecided, since the lowest states are too close to rank with confidence. DFT often gives a metal weak moments that the real one lacks, so this one's may not be real."]}, "run_times": {"this_property": ["r²SCAN+rVV10 single point with electric field gradients, 2 runs (6 atoms, spin-polarised): 40 s (2,646 k-points) and 48 s (1,445 k-points) on 16 vCPUs.", "r²SCAN+rVV10 single point (6 atoms, 768 k-points, spin-polarised): 42 s on 16 vCPUs (Intel Xeon).", "Together these used 35 vCPU-minutes."]}}